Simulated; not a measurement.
{"formula": "Rb6AlSb3", "space_group": "P2_1/m", "property": "band gap under pressure", "method": {"name": "r²SCAN+rVV10, from cells of slightly less and more volume with the shape and atoms relaxed, at 0 K", "program": "dft", "known_error": "In our tests of r²SCAN on nine mostly stiff crystals without moments, the gap's dE/d ln V was on average 1.0 eV from the measured one and its dE/dP 7 meV per GPa, though a soft crystal's error per GPa can be many times that."}, "notes": ["The slopes leave out spin–orbit coupling, which can change them.", "The remaining notes are on the crystal's structure and ground state.", "Without spin–orbit coupling, a narrow gap in r²SCAN+rVV10 of a compound of Sb, Te, Hg or Tl can be too wide as well as too narrow."], "values": {"gap_slope_with_pressure_meV_per_GPa": 136, "gap_slope_with_log_volume_eV": -2.14, "least_direct_gap_slope_with_log_volume_eV": -2.95, "hydrostatic_bulk_modulus_GPa": 15.8}, "structure": {"cell": {"a": 10.561, "b": 6.207, "c": 12.325, "beta": 100.74}, "sites": [["Rb", "2e", 0.0408, 0.25, 0.0765], ["Rb", "2e", 0.0518, 0.25, 0.4517], ["Rb", "2e", 0.3669, 0.25, 0.9799], ["Rb", "2e", 0.3802, 0.25, 0.328], ["Rb", "2e", 0.4049, 0.25, 0.6334], ["Rb", "2e", 0.7467, 0.25, 0.216], ["Al", "2e", 0.8232, 0.25, 0.7196], ["Sb", "2e", 0.0737, 0.25, 0.7711], ["Sb", "2e", 0.6796, 0.25, 0.8765], ["Sb", "2e", 0.7114, 0.25, 0.5117]], "relaxed_in": "r²SCAN+rVV10", "starting_structure": "a measured one from the Crystallography Open Database"}, "ground_state": {"method": "r²SCAN+rVV10", "program": "dft", "energy_above_hull_meV_per_atom": 0, "band_gap_eV": 0.73, "band_gap_with_spin_orbit_eV": 0.7, "magnetic_order": "none"}, "notes_on_the_results": {"notes": ["With 2% less and more volume (steps of 0.02 in ln V), and the shape and atoms relaxed, the pressure changes by +0.33 and −0.30 GPa, which is a bulk modulus of 15.8 GPa. Each 1% of volume changes a by 0.41%, b by 0.30% and c by 0.28%, and the angles too.", "The r²SCAN+rVV10 gap changes by +44 meV when squeezed and by −41 meV when stretched, so dE/d ln V is −2.14 eV and dE/dP is 135.8 meV per GPa.", "The least direct gap changes by +61 meV when squeezed and by −58 meV when stretched, so its dE/d ln V is −2.95 eV and its dE/dP is 187.4 meV per GPa."]}, "run_times": {"this_property": ["r²SCAN+rVV10 relaxation in a fixed cell, 9 runs (20 atoms, 48 k-points): from 14 s (1 step) to 48 s (5 steps) on 16 vCPUs (AMD EPYC), summing to 4.3 min.", "r²SCAN+rVV10 single point with band energies, 3 runs (20 atoms, 32 k-points, bands at 40 k-points): 21 to 22 s each on 16 vCPUs (AMD EPYC), summing to 65 s.", "Together these used 86 vCPU-minutes."]}}